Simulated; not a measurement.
{"formula": "SrRuPH", "space_group": "P4/nmm", "property": "band gap", "method": {"name": "HSE06, without phonons or spin–orbit coupling", "program": "dft", "known_error": "In our tests HSE06 closed several narrow gaps, of up to 0.3 eV, and an optical one of 0.75 eV. A zero can also be false where the real crystal has a lower symmetry."}, "values": {"band_gap_eV": 0.0}, "structure": {"origin_choice": 2, "cell": {"a": 4.022, "c": 8.517}, "sites": [["Sr", "2c", 0.25, 0.25, 0.3371], ["Ru", "2a", 0.75, 0.25, 0], ["P", "2c", 0.25, 0.25, 0.8631], ["H", "2b", 0.75, 0.25, 0.5]], "relaxed_in": "r²SCAN", "starting_structure": "a calculated one from the Alexandria database"}, "ground_state": {"method": "r²SCAN", "program": "dft", "energy_above_hull_meV_per_atom": 3, "band_gap_eV": 0.0, "magnetic_order": "none"}, "run_times": {"this_property": ["HSE06 single point, 2 runs (8 atoms, 128 k-points): 13 to 49 s each on 16 vCPUs (Intel Xeon)."]}}